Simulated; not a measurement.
{"formula": "SrBe13", "space_group": "Fm-3c", "property": "surface energy and work function", "of": {"face": "(1 0 0)", "termination": "half a plane of Sr, with 2 Be at 0.78 Å beneath it as cut"}, "method": {"name": "r²SCAN on a slab", "program": "dft", "known_error": "In our r²SCAN tests, work functions were 0.2 eV too low on average and up to 0.7 (37 faces of 16 crystals), and five elements' mean surface energies within 21% of measurement; compounds' are untested."}, "notes": ["The surface stress is rough: in our test on one face of a metal, it went from 0.8 to 1.9 N/m with the mesh and the thickness.", "The cut leaves half of one plane on each side, and a face that ends in a whole plane can have very different values.", "The slab is bare and stoichiometric. A learned potential (PET-OMat) chose its cut and starting positions, from which r²SCAN relaxed it. A reconstruction may have been missed, and no other thickness was tried."], "structure": {"cell": {"a": 10.411}, "sites": [["Sr", "8a", 0.25, 0.25, 0.25], ["Be", "8b", 0, 0, 0], ["Be", "96i", 0, 0.11, 0.1755]], "relaxed_in": "r²SCAN", "starting_structure": "a calculated one from the Materials Project", "slab": {"atoms": 56, "thickness_A": 10.4, "surface_cell": {"a": 7.36, "b": 7.36, "gamma": 90.0}}}, "values": {"surface_energy_J_per_m2": 1.73, "work_function_eV": 2.93, "tensile_surface_stress_averaged_over_directions_N_per_m": 1.8, "outer_atoms_move_out_from_slab_middle_A": {"Sr": 0.2}}, "ground_state": {"method": "r²SCAN", "program": "dft", "energy_above_hull_meV_per_atom": 0, "magnetic_order": "none"}, "notes_on_the_results": {"notes": ["The cut breaks 44.3 Sr–Be (3.08 Å) and 29.5 Be–Be (2.24 to 2.33 Å) bonds per nm², for the two new faces together.", "Another cut of this face gives 1.79 J/m², as the mean of its two sides."]}, "run_times": {"this_property": ["The learned potential PET-OMat, first guess at the structure, which DFT may not use (28 atoms): 8 s on 4 vCPUs (AMD EPYC).", "The learned potential PET-OMat, screening and relaxations of candidate slabs, 4 runs: from 79 s (at most 112 atoms, 1 face) to 5.8 min (at most 112 atoms, 4 faces) on 16 vCPUs (AMD EPYC), summing to 16 min.", "r²SCAN relaxation in a fixed cell, 5 runs (cell with vacuum): from 15 s (56 atoms, 25 k-points, 3 steps) to 79 s (112 atoms, 15 k-points, 6 steps) on 16 vCPUs (AMD EPYC), summing to 2.9 min.", "r²SCAN single point, 9 runs: from 20 s (56 atoms, 64 k-points, cell with vacuum) to 99 s (56 atoms, 440 k-points) on 16 vCPUs (AMD EPYC), summing to 6.3 min.", "Together these used 6.7 vCPU-hours.", "These runs were for 5 cuts of its faces together."]}}